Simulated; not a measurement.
{"formula": "BiAlO3", "space_group": "Pcca", "property": "large polarons", "method": {"name": "r²SCAN, by Fröhlich's model and Feynman's solution of it, from the band masses, the Born charges and the vibrations at Γ", "program": "dft", "known_error": "In our tests on six simple semiconductors and halides, the electrons' coupling lay within 20% of the value that follows from measurements in five (listed by Devreese, arXiv:cond-mat/0004497) and was half of it in CuCl (whose measured phonon we took from memory), and holes, edges of d or f bands and compounds of Pb, Bi or Po weren't tested."}, "notes": ["Spin–orbit coupling is left out. Where an edge is made of the levels of Bi, other than s levels, it can change that carrier's mass severalfold, and the other values change with the mass.", "Masses are in electron masses, at the polar phonons' energy from each band edge, and α is the Fröhlich coupling. The model leaves out short-range forces, which can trap a carrier whatever its α.", "Here k is in the reciprocal vectors of the cell that is given.", "The remaining notes are on the crystal's structure and ground state.", "With spin–orbit coupling a gap in r²SCAN is usually too narrow, so it needn't be nearer the real one than the gap without."], "structure": {"cell": {"a": 5.335, "b": 5.052, "c": 9.905}, "sites": [["Bi", "4d", 0.25, 0, 0.1094], ["Al", "4e", 0.25, 0.5, 0.3536], ["O", "4c", 0, 0.3842, 0.25], ["O", "8f", 0.1091, 0.2356, 0.9443]], "relaxed_in": "r²SCAN", "starting_structure": "a guess, made by putting other elements into another crystal's structure, and relaxing or resizing it with learned potentials"}, "values": {"electron_frohlich_coupling": 2.14, "electron_polaron_binding_meV": 102, "electron_polaron_mass_m_e": 0.59, "hole_frohlich_coupling": 3.79, "hole_polaron_binding_meV": 186, "hole_polaron_mass_m_e": 2.9, "mean_longitudinal_polar_phonon_meV": 46}, "ground_state": {"method": "r²SCAN", "program": "dft", "energy_above_hull_meV_per_atom": 46, "magnetic_order": "none"}, "notes_on_the_results": {"notes": ["ε∞ is 4.37 and ε₀ is 25.4, and 1/ε∞ − 1/ε₀, as a mean over directions, is 0.181. The longitudinal polar modes that screen most lie between 14 and 104 meV. One mean stands for them only roughly.", "Electrons, at the zone-boundary point k = (0, 0.5, 0): the conductivity mass is 0.39, and α uses ⟨√m⟩² = 0.39. Summed over the polar modes, α is 2.14, and with a mean phonon of 46 meV the length √(ħ/2mω) is 14.5 Å. The polaron is bound by 102 meV, and its mass is 0.59.", "Holes, at a point near k = (0.31, 0, 0): the conductivity mass is 1.2, and α uses ⟨√m⟩² = 1.2. Summed over the polar modes, α is 3.79, and with a mean phonon of 46 meV the length √(ħ/2mω) is 8.2 Å. The polaron is bound by 186 meV, and its mass is 2.9. Another valley at the zone-boundary point k = (0, 0.5, 0), 0.05 eV further from the gap, is left out.", "The remaining notes are on the crystal's structure and ground state.", "Without spin–orbit coupling, a wide gap in r²SCAN of an oxide of Bi is typically within about 10% of the measured edge of absorption."]}, "run_times": {"this_property": ["r²SCAN DFPT Γ-point phonons, permittivity and Born charges with their ground state (20 atoms, 72 k-points, further k-points of its own for the field's response): 47 s on 16 vCPUs (AMD EPYC).", "r²SCAN single point with band energies, 2 runs (20 atoms, 36 k-points): 6 s (bands at 56 k-points) and 13 s (bands at 98 k-points) on 16 vCPUs (AMD EPYC).", "r²SCAN single point with band energies, 2 runs (20 atoms, 36 k-points, bands at 4 k-points): 7 to 8 s each on 4 vCPUs (AMD EPYC).", "Together these used 19 vCPU-minutes."]}}